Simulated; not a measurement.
{"formula": "MnCO3", "space_group": "R-3c", "property": "relaxed structure and ground state", "method": {"name": "optB86b-vdW", "program": "VASP 6.6.1", "in_general": "The crystal is relaxed with density functional theory in VASP, a plane-wave PAW code, using optB86b-vdW, a nonlocal van der Waals functional, with spin. DFT starts from a learned potential's guess (PET-MAD or PET-OMat) where that lies near the starting structure, and from the starting structure too where the guess goes far. A few collinear magnetic orders are tried wherever a moment survives, and the relaxation keeps the starting symmetry unless such an order lowers it. All this is at 0 K, for perfectly ordered crystals, without zero-point energy, spin–orbit coupling or a Hubbard U. VASP gives the energies, forces and stresses, and our own optimiser moves the atoms and the cell, with the stress corrected for the finite cutoff.", "caveats": ["This functional's exchange is a GGA's, which makes a magnetic insulator's gap far too narrow, or closes it. In our test rev-vdW-DF2 gave NiCl₂ 1.0 eV, where HSE06 gave 4.2."]}, "notes": ["This functional's exchange is a GGA's, which makes a magnetic insulator's gap far too narrow, or closes it. In our test rev-vdW-DF2 gave NiCl₂ 1.0 eV, where HSE06 gave 4.2."], "values": {"volume_Å3_per_atom": 10.18, "density_g_per_cm3": 3.75, "formation_energy_eV_per_atom": -1.539, "band_gap_eV": 2.24, "least_direct_gap_eV": 2.27, "magnetic_order": "antiferromagnetic", "net_spin_moment_μB_per_formula_unit": 0.0, "largest_atomic_spin_moment_μB": 4.16}, "structure": {"cell": {"a": 4.776, "c": 15.46}, "sites": [["Mn", "6b", 0, 0, 0], ["C", "6a", 0, 0, 0.25], ["O", "18e", 0.2716, 0, 0.25]], "relaxed_in": "optB86b-vdW", "starting_structure": "a measured one from the Crystallography Open Database", "before_relaxation": {"space_group": "R-3c", "cell": {"a": 4.773, "c": 15.642}, "sites": [["Mn", "6b", 0, 0, 0], ["C", "6a", 0, 0, 0.25], ["O", "18e", 0.2695, 0, 0.25]]}}, "measured": ["Measured at an unlisted temperature: a = 4.773 Å and c = 15.642 Å (Maslen et al., Acta Crystallographica B, 1995; COD 2101387). The relaxed volume is 1.0% smaller. In the measured cell, the relaxed fractional coordinates put every atom within 0.01 Å of its measured place."], "notes_on_the_results": {"notes": ["Relaxed MnCO₃: space group R-3c, 10 atoms in the primitive cell, 10.18 Å³ per atom, 3.75 g/cm³", "Neighbours: Mn has 6 O at 2.18 Å [MnO₆ octahedron]. C has 3 O at 1.30 Å. O has 1 C at 1.30 Å and 2 Mn at 2.18 Å. The shortest Mn–Mn distance is 3.77 Å.", "Formation energy: −1.539 eV per atom, from antiferromagnetic γ-Mn (space group I4/mmm, not its usual form), graphite (space group P6_3/mmc) and O₂ molecules.", "Magnetism: antiferromagnetic, with no net moment. Spins are opposed in all of the Mn–Mn pairs at 3.77 Å and in none at 4.78 Å. The spins form alternating (001) layers, 2.6 Å apart. The moments within atomic spheres, whose radii are about 0.4 of each atom's shortest bond and so grow with it, are Mn ±4.16 μB.", "This is the lowest state found from six collinear starts. On the structure relaxed from parallel spins, rougher runs with fewer k-points give the states these energies in meV per Mn, by the share of Mn–Mn pairs that are opposed: this order (all at 3.78 Å and none at 4.79 Å), −42; 2/3 at 3.78 Å and 2/3 at 4.79 Å, −31; half at 3.78 Å and 2/3 at 4.79 Å, −27; 1/3 at 3.78 Å and 2/3 at 4.79 Å, −24; parallel, 0. With each relaxed and with the full k-points, this state lies 44 meV per Mn below parallel spins. The list leaves out further states, from −21 up.", "Band gap (optB86b-vdW): 2.24 eV, indirect, from the zone-boundary point k = (0.5, 0, 0.5) to the zone-boundary point k = (0, 0, 1.5). The least direct gap is 2.27 eV, at the zone-boundary point k = (0, 0, 1.5). Here k is in the reciprocal axes of the conventional cell."]}, "run_times": {"this_calculation": ["VASP, optB86b-vdW single point, 6 runs (10 atoms, spin-polarised): from 24 s (50 k-points, light settings) to 1.7 min (200 k-points) on 16 vCPUs, summing to 5.2 min.", "VASP, optB86b-vdW single point, 4 runs (20 atoms, spin-polarised, light settings): from 44 s (25 k-points) to 95 s (32 k-points) on 32 vCPUs, summing to 4.6 min.", "The learned potential PET-OMat, finite-difference Hessian to precondition DFT's relaxation, 2 runs (10 atoms): 10 to 16 s each on 4 vCPUs (Intel Xeon).", "VASP, optB86b-vdW relaxation, 2 runs (10 atoms, 4×4×4 k-mesh, spin-polarised): 1.9 min (4 steps) and 2.4 min (3 steps) on 16 vCPUs (AMD EPYC).", "VASP, optB86b-vdW single point with band energies (10 atoms, 200 k-points, bands at 189 k-points, spin-polarised): 3.8 min on 16 vCPUs (AMD EPYC).", "Together these used 6.1 vCPU-hours."]}}